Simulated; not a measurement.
{"material": "amorphous Sb₂₆Ge₅Te₆₉", "family": "selector and phase-change alloys", "design": {"base": "Te", "second": "Sb", "second_percent": 26, "third": "Ge", "third_percent": 5, "fourth": null, "fourth_percent": 0}, "nominal_atomic_percent": {"Ge": 5.0, "Sb": 26.0, "Te": 69.0}, "method": "One cell of this glass, which learned potentials quenched from the melt and DFT then relaxed. One cell's values scatter about the glass's. The melts were cooled under a load, which was chosen to bring six trial glasses near their measured densities. So fast a quench leaves more disorder than a real glass has, and the composition may really crystallise or unmix. VASP then calculated the cells in r²SCAN+rVV10 at one k-point, without spin. A cell counts as relaxed if no force is over 0.15 eV/Å. A learned potential proposes how the ions follow a strain or a field, and directions in which it slides are pinned. That can leave one cell's modulus a fifth too high. The moduli are Voigt's averages, an upper bound. Neighbours are counted within 0.4 Å of the sum of their covalent radii but not across four-membered rings, and their means are over the atoms. The mean bond length averages each kind of bond's median. The formation energy is from the elements' crystals and molecules, whose runs had their own cutoff and k-meshes, with no correction. The electrons' responses are plain r²SCAN's. The spectrum is of independent electrons on a finer mesh, with the empty bands raised by HSE06's shift. Tauc's line is fitted where α is 100,000 to 400,000 per cm. The index is at 1550 nm, from that spectrum alone. The index leaves out the defects' absorption, below the Tauc gap or under 0.25 eV in r²SCAN. A nearly gapless cell's index can be a fifth from the others'.", "check_against_measurements": {"summary": "Against measurements on chalcogenide films and glasses, this method's mean error, and its root-mean-square error in a change, were: density 3% low and 4% (32 cases, and 1 with no value); Young's modulus 14% low and 20% (32 cases); index 7% high and 11% (18 cases); dielectric constant κ 4% high and 24% (8 cases, and 2 with no value); Tauc gap 22% low and 29% (27 cases). Over amorphous materials of all sorts, they were 1% high and 2% for 50 bond lengths, and 1% high and 13% for 53 coordination numbers. Between like materials the Tauc gap did no better than predicting no change. There were too few cases to judge dielectric constant κ. No formation energy or thermal conductivity was compared.", "properties": {"density": {"bar": "met", "least_change_taken_as_resolved": "10%"}, "Young's modulus": {"bar": "missed, with an error in a change of 20%, against a bar of 13% and 44% for predicting no change", "least_change_taken_as_resolved": "22%"}, "refractive index": {"bar": "missed, with an error in a change of 11%, against a bar of 3.5% and 22% for predicting no change", "least_change_taken_as_resolved": "13%"}, "mean bond length": {"bar": "missed, with an error in a change of 2.7% among films, against a bar of 2% and 22% for predicting no change", "least_change_taken_as_resolved": "4%"}, "mean coordination number": {"bar": "missed, with an error in a change of 13% (15% among films), against a bar of 10% and 69% for predicting no change", "least_change_taken_as_resolved": "17%"}}, "failed": {"Tauc gap, between like materials": "an error in a change of 29%, against a bar of 9% and 24% for predicting no change"}}, "atoms_in_the_cell": {"Ge": 5, "Sb": 26, "Te": 69}, "density_g_per_cm3": 5.874, "youngs_modulus_gpa": 21.836, "mean_coordination": 2.56, "mean_bond_length_angstrom": 2.868, "formation_energy_ev_per_atom": 0.035, "refractive_index": 4.811, "bulk_modulus_gpa": 19.25, "shear_modulus_gpa": 8.328, "hse06_gap_between_levels_at_gamma_ev": 0.271, "failures": ["It gave no response to a field. Its gap in r²SCAN is under 0.25 eV, which is too narrow for a finite field."], "structure_from_the_learned_potential": {"cubic_cell_side_angstrom": 15.078, "positions_angstrom": {"Ge": [[4.947, 3.993, 5.408], [9.028, 9.307, 7.828], [8.706, 13.477, 13.488], [10.135, 9.146, 3.759], [1.355, 7.283, 6.349]], "Sb": [[7.5, 6.353, 3.624], [6.105, 7.775, 6.67], [14.792, 10.12, 11.252], [1.855, 9.862, 3.374], [8.657, 3.939, 14.685], [7.14, 14.18, 8.659], [0.41, 14.4, 9.826], [11.646, 6.952, 11.584], [13.111, 4.075, 4.027], [8.105, 1.122, 12.37], [2.534, 3.186, 12.455], [11.733, 5.489, 7.517], [9.057, 12.809, 5.425], [3.158, 10.935, 0.003], [9.281, 12.046, 1.97], [9.76, 10.222, 11.866], [14.147, 3.734, 10.492], [1.294, 13.987, 5.269], [7.605, 2.971, 8.051], [8.35, 0.647, 2.33], [2.268, 3.702, 2.122], [14.144, 0.763, 13.816], [2.455, 14.42, 1.39], [0.875, 10.925, 7.536], [3.385, 11.586, 10.985], [9.685, 7.951, 14.962]], "Te": [[13.311, 8.336, 4.838], [11.174, 9.099, 9.57], [5.063, 1.839, 8.801], [3.948, 1.526, 2.763], [14.769, 12.718, 1.266], [0.432, 2.634, 4.457], [10.359, 6.556, 3.582], [14.515, 0.516, 7.394], [3.74, 6.668, 13.879], [10.735, 13.06, 11.762], [8.67, 6.629, 7.209], [1.74, 2.302, 9.807], [11.251, 3.107, 6.026], [0.543, 6.866, 3.884], [3.129, 5.804, 11.314], [11.505, 5.626, 14.465], [12.371, 2.307, 1.936], [6.874, 1.715, 0.135], [7.175, 6.408, 0.83], [10.531, 2.223, 13.176], [1.903, 5.161, 7.755], [11.969, 14.386, 7.503], [13.236, 0.718, 11.12], [7.272, 14.97, 5.832], [14.387, 6.706, 10.878], [4.745, 14.125, 11.91], [11.172, 4.241, 10.012], [11.663, 10.392, 2.079], [6.163, 8.857, 9.319], [6.682, 10.75, 5.67], [3.098, 9.209, 6.08], [4.216, 9.075, 1.877], [14.254, 8.283, 7.49], [11.945, 9.376, 13.398], [8.374, 7.462, 12.546], [7.705, 4.997, 10.079], [3.643, 5.551, 3.78], [7.049, 12.679, 11.391], [3.235, 12.478, 3.677], [4.572, 9.853, 12.914], [8.186, 10.98, 14.656], [14.611, 11.829, 5.071], [9.435, 12.493, 8.238], [5.254, 13.592, 0.083], [9.108, 1.063, 9.531], [11.465, 14.501, 4.808], [1.084, 12.289, 12.507], [7.638, 9.594, 3.176], [2.7, 13.312, 7.812], [13.263, 6.573, 1.311], [5.322, 11.331, 8.287], [1.975, 9.17, 9.852], [6.415, 3.506, 12.043], [7.275, 3.555, 4.347], [14.317, 4.21, 7.449], [9.859, 3.466, 2.183], [15.016, 3.791, 13.474], [14.963, 0.322, 2.702], [10.461, 14.447, 0.886], [11.007, 10.097, 6.014], [1.872, 0.334, 13.651], [0.513, 9.595, 0.447], [5.01, 5.299, 7.691], [4.043, 1.641, 6.116], [4.233, 4.176, 15.042], [13.751, 11.988, 9.283], [6.406, 13.562, 2.63], [13.15, 12.983, 14.059], [0.68, 6.798, 15.038]]}}, "structure_relaxed_by_dft": {"cubic_cell_side_angstrom": 15.164, "positions_angstrom": {"Ge": [[4.921, 4.11, 5.517], [9.091, 9.331, 7.872], [8.749, 13.47, 13.592], [10.148, 9.165, 3.823], [1.382, 7.292, 6.391]], "Sb": [[7.524, 6.44, 3.662], [6.116, 7.842, 6.788], [14.754, 10.072, 11.159], [1.824, 9.846, 3.316], [8.819, 3.914, 14.758], [7.176, 14.122, 8.817], [0.426, 14.535, 9.907], [11.715, 7.044, 11.774], [13.175, 4.027, 4.227], [8.317, 1.114, 12.399], [2.454, 3.142, 12.424], [11.773, 5.461, 7.78], [9.064, 12.945, 5.492], [3.255, 10.988, 15.146], [9.33, 12.082, 1.966], [9.847, 10.293, 11.899], [14.191, 3.896, 10.57], [1.433, 14.09, 5.207], [7.809, 2.732, 7.892], [8.394, 0.653, 2.225], [2.313, 3.802, 2.024], [14.098, 0.711, 13.884], [2.361, 14.541, 1.346], [0.963, 11.029, 7.476], [3.288, 11.689, 11.08], [9.712, 7.982, 15.126]], "Te": [[13.466, 8.573, 4.8], [11.203, 9.074, 9.615], [5.164, 1.966, 8.83], [3.924, 1.568, 2.678], [14.738, 12.704, 1.299], [0.442, 2.594, 4.417], [10.399, 6.58, 3.544], [14.615, 0.598, 7.502], [3.714, 6.65, 13.862], [10.809, 13.213, 11.922], [8.744, 6.691, 7.058], [1.82, 2.264, 9.742], [11.238, 3.085, 6.254], [0.51, 6.874, 3.942], [3.067, 5.768, 11.298], [11.598, 5.688, 14.583], [12.41, 2.342, 2.056], [6.924, 1.713, 0.027], [7.259, 6.457, 0.834], [10.733, 2.159, 13.393], [1.903, 5.134, 7.824], [12.08, 14.596, 7.733], [13.338, 0.756, 11.162], [7.218, 15.023, 5.979], [14.495, 6.847, 10.965], [4.76, 14.091, 12.13], [11.255, 4.223, 10.311], [11.691, 10.47, 2.173], [6.322, 8.968, 9.435], [6.684, 10.922, 5.635], [3.162, 9.201, 6.072], [4.206, 9.088, 1.872], [14.368, 8.432, 7.457], [12.071, 9.487, 13.454], [8.592, 7.547, 12.566], [7.96, 4.986, 9.774], [3.637, 5.628, 3.816], [7.033, 12.655, 11.53], [3.229, 12.469, 3.551], [4.555, 9.887, 12.887], [8.242, 10.961, 14.739], [14.652, 12.096, 5.132], [9.488, 12.489, 8.274], [5.303, 13.567, 0.108], [9.27, 0.977, 9.556], [11.512, 14.78, 5.085], [0.902, 12.245, 12.595], [7.641, 9.732, 3.219], [2.742, 13.385, 7.804], [13.346, 6.689, 1.344], [5.287, 11.41, 8.468], [1.971, 9.283, 9.785], [6.785, 3.507, 11.944], [7.253, 3.653, 4.41], [14.339, 4.234, 7.478], [9.895, 3.474, 2.259], [15.028, 3.794, 13.47], [14.998, 0.228, 2.715], [10.55, 14.494, 0.901], [11.032, 10.199, 6.05], [1.728, 0.23, 13.652], [0.517, 9.643, 0.516], [4.953, 5.431, 7.835], [4.034, 1.75, 6.25], [4.303, 4.198, 15.068], [13.875, 12.049, 9.201], [6.4, 13.715, 2.711], [13.187, 13.02, 14.104], [0.714, 6.835, 15.145]]}}, "run_times": ["melt and quench on a learned NEP in LAMMPS, and an anneal on PET-MAD-S 1.6, 6 runs (100 atoms): 871 to 1,270 s each on 4 vCPUs (AMD EPYC, Intel Xeon).", "r²SCAN+rVV10 relaxation in VASP, 5 runs (100 atoms): 744 to 2,014 s each on 16 vCPUs (AMD EPYC, Intel Xeon).", "a step, with no result, 3 runs: 124 to 149 s each on 16 vCPUs (AMD EPYC).", "r²SCAN+rVV10 elastic constants in VASP, 5 runs (100 atoms): 897 to 1,816 s each on 16 vCPUs (AMD EPYC, Intel Xeon).", "HSE06 levels in VASP, 3 runs (100 atoms): 175 to 264 s each on 16 vCPUs (AMD EPYC, Intel Xeon).", "r²SCAN optical spectrum in VASP, 3 runs (100 atoms): 507 to 870 s each on 16 vCPUs (AMD EPYC, Intel Xeon)."]}